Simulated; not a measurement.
{"material": "amorphous Hf₂Ta₂O₉ on 4H-SiC", "family": "amorphous insulators on GaN and silicon carbide", "design": {"channel": "4H-SiC", "host": "Hf", "guest": "Ta", "share": 0.5, "nitrogen": 0}, "what": "one periodic stack of amorphous Hf₂Ta₂O₉ and 4H-SiC(0001), with two interfaces", "formula": "Hf14Ta14C120H24O75Si120", "method": "Quenched from the melt with the learned potential PET-MAD, and partly relaxed in r²SCAN with the channel's inner planes held. The barriers use this stack's line-up, HSE06 edges for the channel, and dielectric-dependent PBE0 edges for the vibrating glass. The channel is two mirrored halves, whose backs are capped with hydrogen and face each other across a gap.", "check_against_measurements": {"summary": "Barriers for holes were compared with 18 photoemission values from three groups, mostly of simple oxides on GaN. A change of insulator within one group's values was 0.63 eV off, against 1.03 eV for predicting no change, but among the metal oxides alone it was hardly better than predicting no change. Barriers for electrons failed the same check (1.6 eV off, no better than no change), and oxynitrides, the interface's own dipole and the other properties are unchecked.", "properties": {"barrier for holes": {"bar": "missed, with an error in a change of 0.63 eV, where 0.5 was allowed and predicting no change gives 1.03", "least_change_taken_as_resolved": "0.65 eV"}}, "failed": {"barrier for electrons": "an error in a change of 1.63 eV, against a bar of 0.50 and 1.60 for predicting no change"}}, "caveats": ["The hybrid's gaps of these glasses can miss those of real films by about 2 eV either way. Silica's is 9.9 eV against a measured 8.9 (Afanas'ev and Stesmans, 2000), and MgO's barriers on GaN are 2.3 eV for holes and 0.1 for electrons, against a measured 1.2 and 2.8 (Supardan and colleagues, 2019)."], "caution": "Some of these results are doubtful; see the notes after them.", "against_photoemission": "This very pair wasn't compared. In the check's Al₂Hf₂O₇ on 4H-SiC, the insulator's conduction edge over the channel's valence edge is 0.24 eV below one group's measured value, and the barrier for holes is 1.01 eV above one group's measured value. In the check's HfO₂ on 4H-SiC, the insulator's conduction edge over the channel's valence edge is 0.23 eV above one group's measured value, and the barrier for holes is 0.57 eV above one group's measured value. This design may miss by another amount.", "quench_ps": 13.8, "barriers_ev": {"electrons": 0.611, "holes": 2.128}, "r2scan_gap_at_one_k_point_ev": 2.745, "largest_force_left_ev_angstrom": 0.098, "structure_from_learned_potential": {"lattice_angstrom": [[9.228, 5.328, 0.0], [-9.228, 5.328, 0.0], [0.0, 0.0, 44.863]], "sites_fractional": [["Si", 0.0039, 0.5027, 0.6119], ["Si", 0.1706, 0.8394, 0.6097], ["Si", 0.9998, 0.0031, 0.6106], ["Si", 0.1648, 0.3346, 0.6128], ["Si", 0.3348, 0.6692, 0.6107], ["Si", 0.3337, 0.1732, 0.6105], ["Si", 0.4998, 0.5008, 0.6106], ["Si", 0.6689, 0.8342, 0.6112], ["Si", 0.5007, 0.0045, 0.6095], ["Si", 0.6635, 0.333, 0.6084], ["Si", 0.8302, 0.6624, 0.6112], ["Si", 0.8272, 0.1705, 0.612], ["C", 0.1684, 0.67, 0.5971], ["C", 0.3343, 0.0054, 0.5962], ["C", 0.1651, 0.1695, 0.597], ["C", 0.3322, 0.5003, 0.5975], ["C", 0.5017, 0.8354, 0.5972], ["C", 0.4998, 0.3372, 0.5956], ["C", 0.6667, 0.6669, 0.5967], ["C", 0.8322, 0.0039, 0.5978], ["C", 0.6655, 0.1688, 0.5952], ["C", 0.8353, 0.5002, 0.5973], ["C", 0.9981, 0.8328, 0.5976], ["C", 0.999, 0.334, 0.5981], ["Si", 0.1669, 0.667, 0.5548], ["Si", 0.3335, 0.0012, 0.5544], ["Si", 0.1662, 0.1675, 0.555], ["Si", 0.3329, 0.4996, 0.5551], ["Si", 0.5004, 0.8335, 0.5549], ["Si", 0.4996, 0.334, 0.5542], ["Si", 0.6666, 0.6665, 0.5547], ["Si", 0.833, 0.001, 0.5552], ["Si", 0.6667, 0.1669, 0.554], ["Si", 0.8341, 0.5002, 0.5548], ["Si", 0.9994, 0.833, 0.555], ["Si", 0.9998, 0.3331, 0.5554], ["C", 0.1667, 0.5, 0.5408], ["C", 0.3333, 0.8333, 0.5408], ["C", 0.1667, 1.0, 0.5408], ["C", 0.3333, 0.3333, 0.5408], ["C", 0.5, 0.6667, 0.5408], ["C", 0.5, 0.1667, 0.5408], ["C", 0.6667, 0.5, 0.5408], ["C", 0.8333, 0.8333, 0.5408], ["C", 0.6667, 1.0, 0.5408], ["C", 0.8333, 0.3333, 0.5408], ["C", 0.0, 0.6667, 0.5408], ["C", 0.0, 0.1667, 0.5408], ["Si", 0.1667, 0.5, 0.4986], ["Si", 0.3333, 0.8333, 0.4986], ["Si", 0.1667, 1.0, 0.4986], ["Si", 0.3333, 0.3333, 0.4986], ["Si", 0.5, 0.6667, 0.4986], ["Si", 0.5, 0.1667, 0.4986], ["Si", 0.6667, 0.5, 0.4986], ["Si", 0.8333, 0.8333, 0.4986], ["Si", 0.6667, 1.0, 0.4986], ["Si", 0.8333, 0.3333, 0.4986], ["Si", 0.0, 0.6667, 0.4986], ["Si", 0.0, 0.1667, 0.4986], ["C", 0.1667, 0.6667, 0.4845], ["C", 0.3333, 0.0, 0.4845], ["C", 0.1667, 0.1667, 0.4845], ["C", 0.3333, 0.5, 0.4845], ["C", 0.5, 0.8333, 0.4845], ["C", 0.5, 0.3333, 0.4845], ["C", 0.6667, 0.6667, 0.4845], ["C", 0.8333, 0.0, 0.4845], ["C", 0.6667, 0.1667, 0.4845], ["C", 0.8333, 0.5, 0.4845], ["C", 0.0, 0.8333, 0.4845], ["C", 0.0, 0.3333, 0.4845], ["Si", 0.1667, 0.6667, 0.4425], ["Si", 0.3333, 0.0, 0.4425], ["Si", 0.1667, 0.1667, 0.4425], ["Si", 0.3333, 0.5, 0.4425], ["Si", 0.5, 0.8333, 0.4425], ["Si", 0.5, 0.3333, 0.4425], ["Si", 0.6667, 0.6667, 0.4425], ["Si", 0.8333, 0.0, 0.4425], ["Si", 0.6667, 0.1667, 0.4425], ["Si", 0.8333, 0.5, 0.4425], ["Si", 0.0, 0.8333, 0.4425], ["Si", 0.0, 0.3333, 0.4425], ["C", 1.0, 0.5, 0.4286], ["C", 0.1667, 0.8333, 0.4286], ["C", 0.0, 0.0, 0.4286], ["C", 0.1667, 0.3333, 0.4286], ["C", 0.3333, 0.6667, 0.4286], ["C", 0.3333, 0.1667, 0.4286], ["C", 0.5, 0.5, 0.4286], ["C", 0.6667, 0.8333, 0.4286], ["C", 0.5, 1.0, 0.4286], ["C", 0.6667, 0.3333, 0.4286], ["C", 0.8333, 0.6667, 0.4286], ["C", 0.8333, 0.1667, 0.4286], ["Si", 1.0, 0.5, 0.3864], ["Si", 0.1667, 0.8333, 0.3864], ["Si", 0.0, 0.0, 0.3864], ["Si", 0.1667, 0.3333, 0.3864], ["Si", 0.3333, 0.6667, 0.3864], ["Si", 0.3333, 0.1667, 0.3864], ["Si", 0.5, 0.5, 0.3864], ["Si", 0.6667, 0.8333, 0.3864], ["Si", 0.5, 1.0, 0.3864], ["Si", 0.6667, 0.3333, 0.3864], ["Si", 0.8333, 0.6667, 0.3864], ["Si", 0.8333, 0.1667, 0.3864], ["C", 0.1667, 0.6667, 0.3723], ["C", 0.3333, 0.0, 0.3723], ["C", 0.1667, 0.1667, 0.3723], ["C", 0.3333, 0.5, 0.3723], ["C", 0.5, 0.8333, 0.3723], ["C", 0.5, 0.3333, 0.3723], ["C", 0.6667, 0.6667, 0.3723], ["C", 0.8333, 0.0, 0.3723], ["C", 0.6667, 0.1667, 0.3723], ["C", 0.8333, 0.5, 0.3723], ["C", 0.0, 0.8333, 0.3723], ["C", 0.0, 0.3333, 0.3723], ["H", 0.1667, 0.6667, 0.3484], ["H", 0.3333, 0.0, 0.3484], ["H", 0.1667, 0.1667, 0.3484], ["H", 0.3333, 0.5, 0.3484], ["H", 0.5, 0.8333, 0.3484], ["H", 0.5, 0.3333, 0.3484], ["H", 0.6667, 0.6667, 0.3484], ["H", 0.8333, 0.0, 0.3484], ["H", 0.6667, 0.1667, 0.3484], ["H", 0.8333, 0.5, 0.3484], ["H", 0.0, 0.8333, 0.3484], ["H", 0.0, 0.3333, 0.3484], ["Si", 0.9989, 0.5003, 0.0013], ["Si", 0.1627, 0.8344, 0.9994], ["Si", 0.9974, 0.9997, 0.0013], ["Si", 0.1646, 0.3369, 0.0003], ["Si", 0.3324, 0.6694, 0.9999], ["Si", 0.3301, 0.1689, 0.9988], ["Si", 0.4922, 0.4975, 0.9981], ["Si", 0.6659, 0.8339, 0.0006], ["Si", 0.4959, 0.0016, 0.9998], ["Si", 0.6661, 0.3389, 0.0001], ["Si", 0.8316, 0.669, 0.0017], ["Si", 0.8306, 0.1627, 0.9982], ["C", 0.1656, 0.6683, 0.0136], ["C", 0.3298, 0.0017, 0.0133], ["C", 0.1649, 0.1687, 0.0138], ["C", 0.3314, 0.5032, 0.014], ["C", 0.4984, 0.8357, 0.0138], ["C", 0.4972, 0.3339, 0.0133], ["C", 0.6614, 0.6637, 0.0133], ["C", 0.8319, 0.0005, 0.0148], ["C", 0.6651, 0.1685, 0.0123], ["C", 0.8333, 0.5023, 0.0149], ["C", 0.9985, 0.834, 0.0149], ["C", 0.9957, 0.3319, 0.0134], ["Si", 0.1666, 0.6671, 0.056], ["Si", 0.3327, 0.0006, 0.0557], ["Si", 0.1666, 0.1671, 0.056], ["Si", 0.3334, 0.5009, 0.056], ["Si", 0.4997, 0.8337, 0.056], ["Si", 0.4993, 0.3334, 0.0557], ["Si", 0.6652, 0.6656, 0.0558], ["Si", 0.8332, 0.0004, 0.0563], ["Si", 0.6665, 0.1669, 0.0554], ["Si", 0.8333, 0.5003, 0.0565], ["Si", 1.0, 0.8335, 0.0565], ["Si", 0.999, 0.3326, 0.0559], ["C", 0.1667, 0.5, 0.07], ["C", 0.3333, 0.8333, 0.07], ["C", 0.1667, 1.0, 0.07], ["C", 0.3333, 0.3333, 0.07], ["C", 0.5, 0.6667, 0.07], ["C", 0.5, 0.1667, 0.07], ["C", 0.6667, 0.5, 0.07], ["C", 0.8333, 0.8333, 0.07], ["C", 0.6667, 1.0, 0.07], ["C", 0.8333, 0.3333, 0.07], ["C", 0.0, 0.6667, 0.07], ["C", 0.0, 0.1667, 0.07], ["Si", 0.1667, 0.5, 0.1122], ["Si", 0.3333, 0.8333, 0.1122], ["Si", 0.1667, 1.0, 0.1122], ["Si", 0.3333, 0.3333, 0.1122], ["Si", 0.5, 0.6667, 0.1122], ["Si", 0.5, 0.1667, 0.1122], ["Si", 0.6667, 0.5, 0.1122], ["Si", 0.8333, 0.8333, 0.1122], ["Si", 0.6667, 1.0, 0.1122], ["Si", 0.8333, 0.3333, 0.1122], ["Si", 0.0, 0.6667, 0.1122], ["Si", 0.0, 0.1667, 0.1122], ["C", 0.1667, 0.6667, 0.1263], ["C", 0.3333, 0.0, 0.1263], ["C", 0.1667, 0.1667, 0.1263], ["C", 0.3333, 0.5, 0.1263], ["C", 0.5, 0.8333, 0.1263], ["C", 0.5, 0.3333, 0.1263], ["C", 0.6667, 0.6667, 0.1263], ["C", 0.8333, 0.0, 0.1263], ["C", 0.6667, 0.1667, 0.1263], ["C", 0.8333, 0.5, 0.1263], ["C", 0.0, 0.8333, 0.1263], ["C", 0.0, 0.3333, 0.1263], ["Si", 0.1667, 0.6667, 0.1684], ["Si", 0.3333, 0.0, 0.1684], ["Si", 0.1667, 0.1667, 0.1684], ["Si", 0.3333, 0.5, 0.1684], ["Si", 0.5, 0.8333, 0.1684], ["Si", 0.5, 0.3333, 0.1684], ["Si", 0.6667, 0.6667, 0.1684], ["Si", 0.8333, 0.0, 0.1684], ["Si", 0.6667, 0.1667, 0.1684], ["Si", 0.8333, 0.5, 0.1684], ["Si", 0.0, 0.8333, 0.1684], ["Si", 0.0, 0.3333, 0.1684], ["C", 1.0, 0.5, 0.1823], ["C", 0.1667, 0.8333, 0.1823], ["C", 0.0, 0.0, 0.1823], ["C", 0.1667, 0.3333, 0.1823], ["C", 0.3333, 0.6667, 0.1823], ["C", 0.3333, 0.1667, 0.1823], ["C", 0.5, 0.5, 0.1823], ["C", 0.6667, 0.8333, 0.1823], ["C", 0.5, 1.0, 0.1823], ["C", 0.6667, 0.3333, 0.1823], ["C", 0.8333, 0.6667, 0.1823], ["C", 0.8333, 0.1667, 0.1823], ["Si", 1.0, 0.5, 0.2245], ["Si", 0.1667, 0.8333, 0.2245], ["Si", 0.0, 0.0, 0.2245], ["Si", 0.1667, 0.3333, 0.2245], ["Si", 0.3333, 0.6667, 0.2245], ["Si", 0.3333, 0.1667, 0.2245], ["Si", 0.5, 0.5, 0.2245], ["Si", 0.6667, 0.8333, 0.2245], ["Si", 0.5, 1.0, 0.2245], ["Si", 0.6667, 0.3333, 0.2245], ["Si", 0.8333, 0.6667, 0.2245], ["Si", 0.8333, 0.1667, 0.2245], ["C", 0.1667, 0.6667, 0.2386], ["C", 0.3333, 0.0, 0.2386], ["C", 0.1667, 0.1667, 0.2386], ["C", 0.3333, 0.5, 0.2386], ["C", 0.5, 0.8333, 0.2386], ["C", 0.5, 0.3333, 0.2386], ["C", 0.6667, 0.6667, 0.2386], ["C", 0.8333, 0.0, 0.2386], ["C", 0.6667, 0.1667, 0.2386], ["C", 0.8333, 0.5, 0.2386], ["C", 0.0, 0.8333, 0.2386], ["C", 0.0, 0.3333, 0.2386], ["H", 0.1667, 0.6667, 0.2624], ["H", 0.3333, 0.0, 0.2624], ["H", 0.1667, 0.1667, 0.2624], ["H", 0.3333, 0.5, 0.2624], ["H", 0.5, 0.8333, 0.2624], ["H", 0.5, 0.3333, 0.2624], ["H", 0.6667, 0.6667, 0.2624], ["H", 0.8333, 0.0, 0.2624], ["H", 0.6667, 0.1667, 0.2624], ["H", 0.8333, 0.5, 0.2624], ["H", 0.0, 0.8333, 0.2624], ["H", 0.0, 0.3333, 0.2624], ["O", 0.1419, 0.0005, 0.8042], ["Ta", 0.1398, 0.5105, 0.682], ["O", 0.4718, 0.0874, 0.9005], ["O", 0.0093, 0.3185, 0.8605], ["O", 0.458, 0.3807, 0.7057], ["O", 0.3231, 0.1583, 0.856], ["Hf", 0.5368, 0.9724, 0.7337], ["Ta", 0.6276, 0.2261, 0.7966], ["O", 0.5092, 0.0199, 0.6454], ["O", 0.5497, 0.8602, 0.9174], ["O", 0.7308, 0.1155, 0.705], ["O", 0.0407, 0.5969, 0.852], ["O", 0.3915, 0.831, 0.7624], ["O", 0.1279, 0.2316, 0.912], ["O", 0.2027, 0.6971, 0.6972], ["O", 0.5076, 0.6758, 0.7461], ["O", 0.868, 0.9452, 0.7107], ["Ta", 0.0158, 0.8654, 0.9343], ["O", 0.5293, 0.3475, 0.8081], ["Hf", 0.9152, 0.3942, 0.8347], ["O", 0.1725, 0.3478, 0.9642], ["Hf", 0.6895, 0.5642, 0.7968], ["O", 0.3888, 0.3919, 0.9015], ["O", 0.9953, 0.9964, 0.6469], ["O", 0.034, 0.4209, 0.8008], ["O", 0.8404, 0.684, 0.8274], ["O", 0.6714, 0.8372, 0.9649], ["Hf", 0.7187, 0.779, 0.739], ["O", 0.6924, 0.2702, 0.8513], ["O", 0.9566, 0.6779, 0.9163], ["O", 0.024, 0.5096, 0.6482], ["O", 0.3245, 0.1802, 0.962], ["Hf", 0.7682, 0.9793, 0.9325], ["O", 0.1185, 0.215, 0.7118], ["O", 0.7821, 0.4285, 0.7988], ["O", 0.6055, 0.167, 0.7577], ["O", 0.2328, 0.0654, 0.6946], ["Hf", 0.2685, 0.2656, 0.6815], ["O", 0.7999, 0.1792, 0.648], ["O", 0.685, 0.3704, 0.964], ["O", 0.777, 0.3873, 0.9086], ["Hf", 0.4972, 0.6835, 0.6759], ["Ta", 0.3882, 0.8365, 0.9351], ["O", 0.6571, 0.5497, 0.7519], ["Ta", 0.3252, 0.1859, 0.8113], ["Ta", 0.2211, 0.8917, 0.6866], ["O", 0.0186, 0.797, 0.6952], ["Hf", 0.925, 0.1565, 0.7243], ["O", 0.8432, 0.6718, 0.9646], ["O", 0.2226, 0.2935, 0.8281], ["O", 0.6744, 0.8203, 0.6478], ["O", 0.5491, 0.836, 0.703], ["Ta", 0.8529, 0.5153, 0.9418], ["O", 0.4777, 0.9925, 0.9629], ["O", 0.651, 0.3279, 0.6449], ["Hf", 0.1998, 0.3394, 0.8742], ["O", 0.3317, 0.6846, 0.9627], ["O", 0.2937, 0.6555, 0.8205], ["O", 0.8264, 0.1429, 0.9622], ["O", 0.993, 0.9847, 0.9649], ["O", 0.7596, 0.1077, 0.8982], ["O", 0.2607, 0.7913, 0.9016], ["O", 0.1905, 0.8575, 0.646], ["O", 0.8069, 0.8086, 0.7801], ["O", 0.314, 0.5055, 0.6946], ["O", 0.4288, 0.0848, 0.8062], ["O", 0.5056, 0.5028, 0.648], ["O", 0.0023, 0.3752, 0.7066], ["Hf", 0.6411, 0.4682, 0.6778], ["O", 0.9924, 0.5011, 0.9638], ["O", 0.7594, 0.1639, 0.8091], ["O", 0.6816, 0.3292, 0.6973], ["O", 0.4999, 0.5665, 0.7958], ["O", 0.6835, 0.6673, 0.6962], ["Ta", 0.9818, 0.8793, 0.8289], ["O", 0.5817, 0.848, 0.8055], ["Ta", 0.2834, 0.9953, 0.8784], ["O", 0.3416, 0.669, 0.6473], ["O", 0.1844, 0.9969, 0.9144], ["O", 0.462, 0.4755, 0.9622], ["O", 0.1663, 0.3403, 0.6498], ["O", 0.2751, 0.5536, 0.8782], ["O", 0.2701, 0.4977, 0.7646], ["Ta", 0.2358, 0.6848, 0.859], ["O", 0.3331, 0.8921, 0.8509], ["O", 0.8149, 0.6469, 0.6482], ["O", 0.3044, 0.2703, 0.7734], ["O", 0.8957, 0.9912, 0.8319], ["Ta", 0.3003, 0.3178, 0.938], ["O", 0.8771, 0.8929, 0.9139], ["O", 0.7159, 0.9684, 0.752], ["O", 0.1547, 0.8346, 0.9629], ["Hf", 0.7832, 0.9954, 0.7958], ["Ta", 0.4173, 0.6986, 0.7868], ["Ta", 0.6679, 0.2073, 0.8901], ["O", 0.4453, 0.0183, 0.699], ["Hf", 0.879, 0.8382, 0.675], ["O", 0.9699, 0.1624, 0.769], ["O", 0.0805, 0.8898, 0.863], ["Hf", 0.1407, 0.3287, 0.7893], ["O", 0.3372, 0.1962, 0.6459], ["Ta", 0.6428, 0.1628, 0.6743], ["Hf", 0.4334, 0.4584, 0.7481]]}, "structure_after_r2scan": {"lattice_angstrom": [[9.228, 5.328, 0.0], [-9.228, 5.328, 0.0], [0.0, 0.0, 44.863]], "sites_fractional": [["Si", 0.0053, 0.5006, 0.6119], ["Si", 0.1723, 0.8373, 0.61], ["Si", 0.0019, 0.0017, 0.6106], ["Si", 0.1663, 0.3326, 0.6125], ["Si", 0.3368, 0.6673, 0.6109], ["Si", 0.3353, 0.1716, 0.6102], ["Si", 0.5024, 0.4982, 0.6106], ["Si", 0.6709, 0.8322, 0.6113], ["Si", 0.5016, 0.0028, 0.61], ["Si", 0.6655, 0.3305, 0.6084], ["Si", 0.8326, 0.6607, 0.6107], ["Si", 0.8293, 0.1681, 0.6118], ["C", 0.17, 0.6683, 0.5973], ["C", 0.3355, 0.0035, 0.5964], ["C", 0.1664, 0.1677, 0.5969], ["C", 0.3344, 0.4987, 0.5977], ["C", 0.5034, 0.8344, 0.5977], ["C", 0.5021, 0.3351, 0.5956], ["C", 0.6684, 0.6654, 0.5967], ["C", 0.834, 0.002, 0.5979], ["C", 0.6667, 0.1663, 0.5954], ["C", 0.8368, 0.4981, 0.5972], ["C", 0.0003, 0.8315, 0.5977], ["C", 0.0002, 0.3323, 0.598], ["Si", 0.1672, 0.6667, 0.555], ["Si", 0.3338, 0.0009, 0.5546], ["Si", 0.1663, 0.1671, 0.5549], ["Si", 0.3334, 0.4993, 0.5552], ["Si", 0.5007, 0.8334, 0.5551], ["Si", 0.5001, 0.3338, 0.5542], ["Si", 0.6667, 0.6662, 0.5547], ["Si", 0.8332, 0.0007, 0.5552], ["Si", 0.6667, 0.1664, 0.5541], ["Si", 0.8343, 0.4997, 0.5548], ["Si", 0.9998, 0.8327, 0.555], ["Si", 0.9999, 0.3327, 0.5554], ["C", 0.1667, 0.5, 0.5408], ["C", 0.3333, 0.8333, 0.5408], ["C", 0.1667, 1.0, 0.5408], ["C", 0.3333, 0.3333, 0.5408], ["C", 0.5, 0.6667, 0.5408], ["C", 0.5, 0.1667, 0.5408], ["C", 0.6667, 0.5, 0.5408], ["C", 0.8333, 0.8333, 0.5408], ["C", 0.6667, 1.0, 0.5408], ["C", 0.8333, 0.3333, 0.5408], ["C", 0.0, 0.6667, 0.5408], ["C", 0.0, 0.1667, 0.5408], ["Si", 0.1667, 0.5, 0.4986], ["Si", 0.3333, 0.8333, 0.4986], ["Si", 0.1667, 1.0, 0.4986], ["Si", 0.3333, 0.3333, 0.4986], ["Si", 0.5, 0.6667, 0.4986], ["Si", 0.5, 0.1667, 0.4986], ["Si", 0.6667, 0.5, 0.4986], ["Si", 0.8333, 0.8333, 0.4986], ["Si", 0.6667, 1.0, 0.4986], ["Si", 0.8333, 0.3333, 0.4986], ["Si", 0.0, 0.6667, 0.4986], ["Si", 0.0, 0.1667, 0.4986], ["C", 0.1667, 0.6667, 0.4845], ["C", 0.3333, 0.0, 0.4845], ["C", 0.1667, 0.1667, 0.4845], ["C", 0.3333, 0.5, 0.4845], ["C", 0.5, 0.8333, 0.4845], ["C", 0.5, 0.3333, 0.4845], ["C", 0.6667, 0.6667, 0.4845], ["C", 0.8333, 0.0, 0.4845], ["C", 0.6667, 0.1667, 0.4845], ["C", 0.8333, 0.5, 0.4845], ["C", 0.0, 0.8333, 0.4845], ["C", 0.0, 0.3333, 0.4845], ["Si", 0.1667, 0.6667, 0.4425], ["Si", 0.3333, 0.0, 0.4425], ["Si", 0.1667, 0.1667, 0.4425], ["Si", 0.3333, 0.5, 0.4425], ["Si", 0.5, 0.8333, 0.4425], ["Si", 0.5, 0.3333, 0.4425], ["Si", 0.6667, 0.6667, 0.4425], ["Si", 0.8333, 0.0, 0.4425], ["Si", 0.6667, 0.1667, 0.4425], ["Si", 0.8333, 0.5, 0.4425], ["Si", 0.0, 0.8333, 0.4425], ["Si", 0.0, 0.3333, 0.4425], ["C", 1.0, 0.5, 0.4286], ["C", 0.1667, 0.8333, 0.4286], ["C", 0.0, 0.0, 0.4286], ["C", 0.1667, 0.3333, 0.4286], ["C", 0.3333, 0.6667, 0.4286], ["C", 0.3333, 0.1667, 0.4286], ["C", 0.5, 0.5, 0.4286], ["C", 0.6667, 0.8333, 0.4286], ["C", 0.5, 1.0, 0.4286], ["C", 0.6667, 0.3333, 0.4286], ["C", 0.8333, 0.6667, 0.4286], ["C", 0.8333, 0.1667, 0.4286], ["Si", 1.0, 0.5, 0.3864], ["Si", 0.1667, 0.8333, 0.3864], ["Si", 0.0, 0.0, 0.3864], ["Si", 0.1667, 0.3333, 0.3864], ["Si", 0.3333, 0.6667, 0.3864], ["Si", 0.3333, 0.1667, 0.3864], ["Si", 0.5, 0.5, 0.3864], ["Si", 0.6667, 0.8333, 0.3864], ["Si", 0.5, 1.0, 0.3864], ["Si", 0.6667, 0.3333, 0.3864], ["Si", 0.8333, 0.6667, 0.3864], ["Si", 0.8333, 0.1667, 0.3864], ["C", 0.1667, 0.6667, 0.3723], ["C", 0.3333, 0.0, 0.3723], ["C", 0.1667, 0.1667, 0.3723], ["C", 0.3333, 0.5, 0.3723], ["C", 0.5, 0.8333, 0.3723], ["C", 0.5, 0.3333, 0.3723], ["C", 0.6667, 0.6667, 0.3723], ["C", 0.8333, 0.0, 0.3723], ["C", 0.6667, 0.1667, 0.3723], ["C", 0.8333, 0.5, 0.3723], ["C", 0.0, 0.8333, 0.3723], ["C", 0.0, 0.3333, 0.3723], ["H", 0.1667, 0.6667, 0.3484], ["H", 0.3333, 0.0, 0.3484], ["H", 0.1667, 0.1667, 0.3484], ["H", 0.3333, 0.5, 0.3484], ["H", 0.5, 0.8333, 0.3484], ["H", 0.5, 0.3333, 0.3484], ["H", 0.6667, 0.6667, 0.3484], ["H", 0.8333, 0.0, 0.3484], ["H", 0.6667, 0.1667, 0.3484], ["H", 0.8333, 0.5, 0.3484], ["H", 0.0, 0.8333, 0.3484], ["H", 0.0, 0.3333, 0.3484], ["Si", 0.9986, 0.4976, 0.0011], ["Si", 0.1624, 0.8326, 0.9997], ["Si", 0.9961, 0.997, 0.0006], ["Si", 0.166, 0.3347, 0.9998], ["Si", 0.3337, 0.6683, 0.9998], ["Si", 0.3306, 0.1656, 0.9996], ["Si", 0.4939, 0.4962, 0.9989], ["Si", 0.6666, 0.8322, 0.0009], ["Si", 0.4965, 0.9993, 0.9998], ["Si", 0.6654, 0.3362, 0.0007], ["Si", 0.8317, 0.6665, 0.0016], ["Si", 0.8313, 0.1614, 0.9987], ["C", 0.1656, 0.6663, 0.0132], ["C", 0.3304, 0.9991, 0.0134], ["C", 0.1643, 0.1658, 0.0135], ["C", 0.332, 0.5019, 0.0139], ["C", 0.4992, 0.8341, 0.014], ["C", 0.4971, 0.3318, 0.0139], ["C", 0.6626, 0.6624, 0.0135], ["C", 0.8323, 0.9988, 0.0149], ["C", 0.6652, 0.1667, 0.0125], ["C", 0.8336, 0.5004, 0.015], ["C", 0.9979, 0.8324, 0.0147], ["C", 0.9973, 0.3307, 0.0133], ["Si", 0.1666, 0.6666, 0.0559], ["Si", 0.3327, 0.0, 0.0558], ["Si", 0.1661, 0.1664, 0.0558], ["Si", 0.3333, 0.5006, 0.0559], ["Si", 0.4998, 0.8334, 0.056], ["Si", 0.4992, 0.333, 0.0559], ["Si", 0.6655, 0.6654, 0.0559], ["Si", 0.8334, 0.0001, 0.0563], ["Si", 0.6663, 0.1664, 0.0555], ["Si", 0.8335, 0.5002, 0.0566], ["Si", 0.9997, 0.8332, 0.0564], ["Si", 0.9994, 0.3324, 0.0558], ["C", 0.1667, 0.5, 0.07], ["C", 0.3333, 0.8333, 0.07], ["C", 0.1667, 1.0, 0.07], ["C", 0.3333, 0.3333, 0.07], ["C", 0.5, 0.6667, 0.07], ["C", 0.5, 0.1667, 0.07], ["C", 0.6667, 0.5, 0.07], ["C", 0.8333, 0.8333, 0.07], ["C", 0.6667, 1.0, 0.07], ["C", 0.8333, 0.3333, 0.07], ["C", 0.0, 0.6667, 0.07], ["C", 0.0, 0.1667, 0.07], ["Si", 0.1667, 0.5, 0.1122], ["Si", 0.3333, 0.8333, 0.1122], ["Si", 0.1667, 1.0, 0.1122], ["Si", 0.3333, 0.3333, 0.1122], ["Si", 0.5, 0.6667, 0.1122], ["Si", 0.5, 0.1667, 0.1122], ["Si", 0.6667, 0.5, 0.1122], ["Si", 0.8333, 0.8333, 0.1122], ["Si", 0.6667, 1.0, 0.1122], ["Si", 0.8333, 0.3333, 0.1122], ["Si", 0.0, 0.6667, 0.1122], ["Si", 0.0, 0.1667, 0.1122], ["C", 0.1667, 0.6667, 0.1263], ["C", 0.3333, 0.0, 0.1263], ["C", 0.1667, 0.1667, 0.1263], ["C", 0.3333, 0.5, 0.1263], ["C", 0.5, 0.8333, 0.1263], ["C", 0.5, 0.3333, 0.1263], ["C", 0.6667, 0.6667, 0.1263], ["C", 0.8333, 0.0, 0.1263], ["C", 0.6667, 0.1667, 0.1263], ["C", 0.8333, 0.5, 0.1263], ["C", 0.0, 0.8333, 0.1263], ["C", 0.0, 0.3333, 0.1263], ["Si", 0.1667, 0.6667, 0.1684], ["Si", 0.3333, 0.0, 0.1684], ["Si", 0.1667, 0.1667, 0.1684], ["Si", 0.3333, 0.5, 0.1684], ["Si", 0.5, 0.8333, 0.1684], ["Si", 0.5, 0.3333, 0.1684], ["Si", 0.6667, 0.6667, 0.1684], ["Si", 0.8333, 0.0, 0.1684], ["Si", 0.6667, 0.1667, 0.1684], ["Si", 0.8333, 0.5, 0.1684], ["Si", 0.0, 0.8333, 0.1684], ["Si", 0.0, 0.3333, 0.1684], ["C", 1.0, 0.5, 0.1823], ["C", 0.1667, 0.8333, 0.1823], ["C", 0.0, 0.0, 0.1823], ["C", 0.1667, 0.3333, 0.1823], ["C", 0.3333, 0.6667, 0.1823], ["C", 0.3333, 0.1667, 0.1823], ["C", 0.5, 0.5, 0.1823], ["C", 0.6667, 0.8333, 0.1823], ["C", 0.5, 1.0, 0.1823], ["C", 0.6667, 0.3333, 0.1823], ["C", 0.8333, 0.6667, 0.1823], ["C", 0.8333, 0.1667, 0.1823], ["Si", 1.0, 0.5, 0.2245], ["Si", 0.1667, 0.8333, 0.2245], ["Si", 0.0, 0.0, 0.2245], ["Si", 0.1667, 0.3333, 0.2245], ["Si", 0.3333, 0.6667, 0.2245], ["Si", 0.3333, 0.1667, 0.2245], ["Si", 0.5, 0.5, 0.2245], ["Si", 0.6667, 0.8333, 0.2245], ["Si", 0.5, 1.0, 0.2245], ["Si", 0.6667, 0.3333, 0.2245], ["Si", 0.8333, 0.6667, 0.2245], ["Si", 0.8333, 0.1667, 0.2245], ["C", 0.1667, 0.6667, 0.2386], ["C", 0.3333, 0.0, 0.2386], ["C", 0.1667, 0.1667, 0.2386], ["C", 0.3333, 0.5, 0.2386], ["C", 0.5, 0.8333, 0.2386], ["C", 0.5, 0.3333, 0.2386], ["C", 0.6667, 0.6667, 0.2386], ["C", 0.8333, 0.0, 0.2386], ["C", 0.6667, 0.1667, 0.2386], ["C", 0.8333, 0.5, 0.2386], ["C", 0.0, 0.8333, 0.2386], ["C", 0.0, 0.3333, 0.2386], ["H", 0.1667, 0.6667, 0.2624], ["H", 0.3333, 0.0, 0.2624], ["H", 0.1667, 0.1667, 0.2624], ["H", 0.3333, 0.5, 0.2624], ["H", 0.5, 0.8333, 0.2624], ["H", 0.5, 0.3333, 0.2624], ["H", 0.6667, 0.6667, 0.2624], ["H", 0.8333, 0.0, 0.2624], ["H", 0.6667, 0.1667, 0.2624], ["H", 0.8333, 0.5, 0.2624], ["H", 0.0, 0.8333, 0.2624], ["H", 0.0, 0.3333, 0.2624], ["O", 0.1651, 0.9906, 0.8002], ["Ta", 0.1435, 0.5036, 0.6813], ["O", 0.4718, 0.0612, 0.9007], ["O", 0.0325, 0.2921, 0.8603], ["O", 0.4705, 0.3806, 0.7055], ["O", 0.3311, 0.1418, 0.856], ["Hf", 0.547, 0.9544, 0.7343], ["Ta", 0.6459, 0.2045, 0.7997], ["O", 0.5083, 0.0174, 0.6463], ["O", 0.5627, 0.8552, 0.9177], ["O", 0.7355, 0.1018, 0.705], ["O", 0.0584, 0.57, 0.8538], ["O", 0.4098, 0.8127, 0.7642], ["O", 0.1435, 0.2221, 0.9122], ["O", 0.2052, 0.6876, 0.6974], ["O", 0.5416, 0.6701, 0.7475], ["O", 0.8798, 0.9381, 0.7104], ["Ta", 0.0134, 0.8517, 0.9339], ["O", 0.5485, 0.3277, 0.8088], ["Hf", 0.9368, 0.3673, 0.836], ["O", 0.1779, 0.3426, 0.9638], ["Hf", 0.7069, 0.5354, 0.7982], ["O", 0.4079, 0.3707, 0.9024], ["O", 0.9999, 0.9952, 0.647], ["O", 0.0617, 0.4085, 0.8022], ["O", 0.8524, 0.665, 0.8272], ["O", 0.6743, 0.8335, 0.9653], ["Hf", 0.7514, 0.7709, 0.7402], ["O", 0.7048, 0.2499, 0.8516], ["O", 0.9544, 0.6665, 0.916], ["O", 0.0243, 0.5044, 0.6482], ["O", 0.3271, 0.1723, 0.9625], ["Hf", 0.7837, 0.9771, 0.9341], ["O", 0.1256, 0.2061, 0.7109], ["O", 0.8024, 0.4066, 0.7999], ["O", 0.6257, 0.1448, 0.761], ["O", 0.2466, 0.0644, 0.6933], ["Hf", 0.2771, 0.2673, 0.681], ["O", 0.803, 0.173, 0.6481], ["O", 0.6812, 0.3657, 0.9646], ["O", 0.7655, 0.3737, 0.909], ["Hf", 0.5023, 0.6736, 0.6754], ["Ta", 0.4017, 0.836, 0.9345], ["O", 0.6891, 0.543, 0.7532], ["Ta", 0.3401, 0.1675, 0.8107], ["Ta", 0.2288, 0.8875, 0.687], ["O", 0.0268, 0.7952, 0.6963], ["Hf", 0.9334, 0.1476, 0.7239], ["O", 0.8431, 0.666, 0.9642], ["O", 0.2431, 0.2785, 0.8262], ["O", 0.6777, 0.8164, 0.648], ["O", 0.5462, 0.8185, 0.7036], ["Ta", 0.8464, 0.5044, 0.9417], ["O", 0.4812, 0.9895, 0.9629], ["O", 0.6551, 0.3224, 0.6451], ["Hf", 0.2254, 0.3166, 0.874], ["O", 0.3398, 0.6855, 0.9626], ["O", 0.321, 0.6393, 0.8221], ["O", 0.8289, 0.1423, 0.9628], ["O", 0.9851, 0.9789, 0.9638], ["O", 0.772, 0.1075, 0.9005], ["O", 0.2656, 0.769, 0.9016], ["O", 0.1925, 0.8523, 0.6464], ["O", 0.8603, 0.8209, 0.7801], ["O", 0.3173, 0.4959, 0.6933], ["O", 0.4473, 0.0669, 0.8093], ["O", 0.5129, 0.4982, 0.6482], ["O", 0.008, 0.366, 0.7062], ["Hf", 0.6526, 0.4642, 0.6774], ["O", 0.9881, 0.4941, 0.9635], ["O", 0.7893, 0.1531, 0.8114], ["O", 0.6861, 0.3204, 0.6978], ["O", 0.5246, 0.551, 0.7966], ["O", 0.697, 0.662, 0.6966], ["Ta", 0.9927, 0.8612, 0.8224], ["O", 0.6111, 0.8356, 0.8059], ["Ta", 0.2832, 0.9683, 0.8766], ["O", 0.3457, 0.6643, 0.6475], ["O", 0.1803, 0.9707, 0.9117], ["O", 0.4698, 0.4744, 0.9628], ["O", 0.1672, 0.3372, 0.6495], ["O", 0.2945, 0.5301, 0.8793], ["O", 0.2988, 0.4892, 0.7643], ["Ta", 0.2533, 0.6611, 0.8607], ["O", 0.3479, 0.8687, 0.8518], ["O", 0.8215, 0.6442, 0.6479], ["O", 0.3315, 0.2603, 0.7726], ["O", 0.921, 0.9809, 0.8309], ["Ta", 0.3137, 0.3148, 0.9391], ["O", 0.8787, 0.8825, 0.9129], ["O", 0.7337, 0.9539, 0.7519], ["O", 0.1515, 0.8339, 0.9633], ["Hf", 0.8082, 0.9889, 0.7952], ["Ta", 0.4427, 0.686, 0.7883], ["Ta", 0.6681, 0.1919, 0.8909], ["O", 0.4494, 0.005, 0.7016], ["Hf", 0.8881, 0.8336, 0.6743], ["O", 0.9883, 0.1566, 0.7679], ["O", 0.0951, 0.8699, 0.8568], ["Hf", 0.1647, 0.318, 0.7878], ["O", 0.3407, 0.1977, 0.6454], ["Ta", 0.6494, 0.1551, 0.6747], ["Hf", 0.4629, 0.4514, 0.749]]}, "definitions": "The barrier for holes is the channel's valence edge less the insulator's, and that for electrons is the insulator's conduction edge less the channel's. By our own rule, the glass's valence edge passes over one filled level for every 20 anions, which in oxides usually puts it 0.2 to 0.7 eV under the highest, and with nitrogen can put it further. Its conduction edge passes over up to as many empty levels that are spread over fewer than ten atoms.", "notes_on_the_results": {"known_limit": "Against 12 measured cases on GaN and SiC, ten of this method's conduction edges were within about 0.8 eV, as often high as low. MgO's was about 3 eV too low, and that of an oxide of Al and Ti 1.5 eV too high. So a change in the barrier for electrons between insulators was no better than predicting none. "}, "run_times": ["r²SCAN and HSE06 on the channel's crystal (8 atoms): 8 s on 16 vCPUs (Intel Xeon).", "melt, quench and vibrations of the glass with PET-MAD, 6 runs (104 atoms): 1,534 to 1,599 s each on 4 vCPUs (AMD EPYC).", "r²SCAN relaxation of the glass in the DFT code, 6 runs (104 atoms): 231 to 659 s each on 16 vCPUs (AMD EPYC, Intel Xeon).", "levels of the glass in the DFT code, once with HSE06 and twice with dielectric-dependent PBE0, 6 runs (104 atoms): 315 to 992 s each on 16 vCPUs (AMD EPYC, Intel Xeon).", "melt and quench of the insulator on the channel with PET-MAD, 10 runs (271 atoms): 1,010 to 1,576 s each on 16 vCPUs (AMD EPYC).", "r²SCAN relaxation of the stack in the DFT code, 10 runs (367 atoms): 183 to 629 s each on 16 vCPUs (AMD EPYC, Intel Xeon)."]}